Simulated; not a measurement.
{"material": "amorphous Ti₁O₁.₄₅N₀.₃₆ on GaAs", "family": "amorphous insulators on silicon, germanium and other cubic channels", "design": {"channel": "GaAs", "host": "Ti", "guest": null, "share": 0.3, "nitrogen": 0.2}, "what": "one periodic stack of amorphous Ti₁O₁.₄₅N₀.₃₆ and GaAs(001), with two interfaces", "formula": "Ga48Ti48As40N20O78", "method": "A stack is periodic, with two abrupt interfaces on GaAs(001), and has no native oxide, interlayer, hydrogen or fixed charge. Both of the channel's faces end in Ga. The insulator has just enough extra anions to take the electrons of the faces' cut bonds. The insulator was melted and quenched between the faces by the learned potential PET-MAD, with every mass set to 25 u, under restraints that keep the channel whole, its back bonds free of anions, the anions apart and the film unpolarised. Then r²SCAN relaxed it for up to about eight steps at one k-point, with the channel's inner planes held, and lined up the two sides by the potentials at their atoms. The insulator's edges are medians over 6 cells of the glass alone, which PET-MAD quenched and r²SCAN relaxed. They are from PBE0 with 1/ε∞ of exact exchange, in one snapshot of PET-MAD's zero-point and 300 K vibrations. The channel's edges are HSE06's at r²SCAN's lattice, with the valence edge raised as spin–orbit coupling raises r²SCAN's. The code is our DFT code, but for the channel's lattice and spin–orbit shift and the glass's ε∞, which are VASP's.", "check_against_measurements": {"summary": "This method failed its check, against internal photoemission from one group on 12 channels and photoemission from seven groups on silicon. Between channels, a change in the insulator's conduction edge over the channel's valence edge was 0.68 eV off (root mean square), where 0.5 was allowed and predicting no change gives 0.70. A change of insulator was 0.69 eV off for electrons, against 0.64, and 0.87 for holes, against 0.92. Without silica, both were about twice as far off as predicting no change. Against internal photoemission, the conduction edges of insulators other than silica lay 0.5 eV too low on silicon, on average, and 0.5 eV too high on germanium. Barriers for holes were 0.7 eV too high on average, and Al₂O₃'s and HfO₂'s on silicon 0.9 to 2.3 eV too high. Nine of the alloy channels weren't compared, SiGe among them. The channel's gap, which the barrier for electrons subtracts, is unchecked, as are the density, the permittivity and the bonds.", "properties": {}}, "caveats": ["The potential feels no long-range field, and it sets where the ions near the interface end up, and so the interface's dipole. Melting eight pairs again in r²SCAN moved their mean barriers by up to 0.7 eV, and the standard errors leave that out.", "A stack has a gap if r²SCAN gives it over 0.3 eV at its one k-point. The others are averaged in, and the mean is unsound if they are the majority.", "By our own rule, a cell is partly crystallised if its cations' strongest Bragg peak is over half a perfect crystal's. Glassy ones have 0.15 to 0.4 of it, and some lie between.", "The hybrid's gaps of these glasses can miss those of real films by about 2 eV either way. Silica's is 9.9 eV against a measured 8.9 (Afanas'ev and Stesmans, 2000)."], "this_stack": {"electron_barrier_ev": 0.409, "hole_barrier_ev": 1.796, "r2scan_gap_at_one_k_point_ev": 1.279}, "mean_of_all_stacks": {"electron_barrier_ev": 0.37, "hole_barrier_ev": 1.835, "percent_with_a_gap": 100.0}, "partly_crystallised": false, "strongest_bragg_peak_of_the_cations": 0.317, "mean_atom_of_the_channel_faces": {"bonds_to_insulator_anions": 1.938, "bonds_to_insulator_cations": 0.25, "bonds_along_the_face": 0.0, "share_with_under_four_bonds": 0.062}, "largest_force_left_ev_angstrom": 0.224, "quench_ps": 14.1, "structure_from_learned_potential": {"lattice_angstrom": [[11.336, 0.0, 0.0], [0.0, 11.336, 0.0], [0.0, 0.0, 30.646]], "sites_fractional": [["Ga", 0.0171, 0.0278, 0.4563], ["Ga", 0.2168, 0.2421, 0.4606], ["Ga", 0.0138, 0.5264, 0.4779], ["Ga", 0.2292, 0.7426, 0.4588], ["Ga", 0.5419, 0.0266, 0.4699], ["Ga", 0.7329, 0.2419, 0.4616], ["Ga", 0.5117, 0.5182, 0.4634], ["Ga", 0.7357, 0.7242, 0.466], ["As", 0.1077, 0.385, 0.4187], ["As", 0.3747, 0.1222, 0.4238], ["As", 0.1216, 0.8799, 0.4135], ["As", 0.3723, 0.627, 0.4174], ["As", 0.6142, 0.3748, 0.4163], ["As", 0.8697, 0.1315, 0.4141], ["As", 0.6293, 0.8758, 0.4193], ["As", 0.8773, 0.6183, 0.4218], ["Ga", 0.9971, 0.2548, 0.3698], ["Ga", 0.2563, 0.0019, 0.3709], ["Ga", 0.9943, 0.7479, 0.3709], ["Ga", 0.2464, 0.4976, 0.3717], ["Ga", 0.4922, 0.2472, 0.3716], ["Ga", 0.7499, 0.9977, 0.3702], ["Ga", 0.5003, 0.7539, 0.3715], ["Ga", 0.7491, 0.4962, 0.372], ["As", 0.125, 0.125, 0.3237], ["As", 0.375, 0.375, 0.3237], ["As", 0.125, 0.625, 0.3237], ["As", 0.375, 0.875, 0.3237], ["As", 0.625, 0.125, 0.3237], ["As", 0.875, 0.375, 0.3237], ["As", 0.625, 0.625, 0.3237], ["As", 0.875, 0.875, 0.3237], ["Ga", 0.0, 0.0, 0.2774], ["Ga", 0.25, 0.25, 0.2774], ["Ga", 0.0, 0.5, 0.2774], ["Ga", 0.25, 0.75, 0.2774], ["Ga", 0.5, 0.0, 0.2774], ["Ga", 0.75, 0.25, 0.2774], ["Ga", 0.5, 0.5, 0.2774], ["Ga", 0.75, 0.75, 0.2774], ["As", 0.125, 0.375, 0.2312], ["As", 0.375, 0.125, 0.2312], ["As", 0.125, 0.875, 0.2312], ["As", 0.375, 0.625, 0.2312], ["As", 0.625, 0.375, 0.2312], ["As", 0.875, 0.125, 0.2312], ["As", 0.625, 0.875, 0.2312], ["As", 0.875, 0.625, 0.2312], ["Ga", 0.0, 0.25, 0.185], ["Ga", 0.25, 0.0, 0.185], ["Ga", 0.0, 0.75, 0.185], ["Ga", 0.25, 0.5, 0.185], ["Ga", 0.5, 0.25, 0.185], ["Ga", 0.75, 0.0, 0.185], ["Ga", 0.5, 0.75, 0.185], ["Ga", 0.75, 0.5, 0.185], ["As", 0.125, 0.125, 0.1387], ["As", 0.375, 0.375, 0.1387], ["As", 0.125, 0.625, 0.1387], ["As", 0.375, 0.875, 0.1387], ["As", 0.625, 0.125, 0.1387], ["As", 0.875, 0.375, 0.1387], ["As", 0.625, 0.625, 0.1387], ["As", 0.875, 0.875, 0.1387], ["Ga", 0.9988, 0.9981, 0.0909], ["Ga", 0.2491, 0.2525, 0.0896], ["Ga", 0.0078, 0.4954, 0.0897], ["Ga", 0.2505, 0.747, 0.0894], ["Ga", 0.5014, 0.0006, 0.0913], ["Ga", 0.7527, 0.2473, 0.0921], ["Ga", 0.4901, 0.5078, 0.0953], ["Ga", 0.7527, 0.7548, 0.0926], ["As", 0.1208, 0.3633, 0.0374], ["As", 0.3902, 0.1378, 0.0428], ["As", 0.1225, 0.8709, 0.041], ["As", 0.3729, 0.6161, 0.0418], ["As", 0.6231, 0.3882, 0.0546], ["As", 0.8774, 0.1242, 0.0428], ["As", 0.6296, 0.879, 0.046], ["As", 0.8939, 0.641, 0.0482], ["Ga", 0.0134, 0.21, 0.9867], ["Ga", 0.227, 0.036, 0.0095], ["Ga", 0.982, 0.7677, 0.9883], ["Ga", 0.2678, 0.468, 0.992], ["Ga", 0.5109, 0.2897, 0.9992], ["Ga", 0.7641, 0.9912, 0.9957], ["Ga", 0.5276, 0.7283, 0.0035], ["Ga", 0.741, 0.5296, 0.0152], ["O", 0.6446, 0.073, 0.7931], ["O", 0.4888, 0.8874, 0.7571], ["N", 0.2851, 0.7923, 0.5966], ["O", 0.972, 0.1814, 0.6678], ["O", 0.6162, 0.6266, 0.4906], ["O", 0.2576, 0.0148, 0.7444], ["N", 0.5079, 0.2829, 0.875], ["N", 0.9172, 0.2181, 0.9363], ["N", 0.9191, 0.1317, 0.8309], ["O", 0.5233, 0.6364, 0.732], ["O", 0.3615, 0.5621, 0.8762], ["Ti", 0.1834, 0.7189, 0.5487], ["Ti", 0.3731, 0.619, 0.613], ["N", 0.9754, 0.5876, 0.6236], ["O", 0.2952, 0.5939, 0.5573], ["Ti", 0.318, 0.8692, 0.652], ["O", 0.8354, 0.7656, 0.6143], ["Ti", 0.5079, 0.0435, 0.7649], ["O", 0.1896, 0.9721, 0.6625], ["Ti", 0.8903, 0.64, 0.5781], ["N", 0.6326, 0.2483, 0.9605], ["O", 0.0836, 0.8561, 0.7471], ["O", 0.9544, 0.4974, 0.5363], ["Ti", 0.0341, 0.2918, 0.7102], ["O", 0.4471, 0.7284, 0.6541], ["Ti", 0.7181, 0.5647, 0.9252], ["O", 0.1371, 0.115, 0.9727], ["Ti", 0.0352, 0.4359, 0.6109], ["Ti", 0.7038, 0.1421, 0.5551], ["O", 0.6517, 0.6397, 0.9797], ["O", 0.2909, 0.3563, 0.8817], ["N", 0.7828, 0.7847, 0.5213], ["Ti", 0.3612, 0.2422, 0.8361], ["Ti", 0.7996, 0.2751, 0.6605], ["O", 0.4464, 0.8134, 0.9633], ["O", 0.6416, 0.8959, 0.6574], ["O", 0.3111, 0.2394, 0.6504], ["O", 0.2907, 0.6052, 0.752], ["N", 0.5681, 0.7292, 0.5785], ["O", 0.6256, 0.83, 0.8962], ["Ti", 0.4119, 0.7442, 0.7516], ["Ti", 0.6487, 0.8493, 0.5456], ["O", 0.4015, 0.3842, 0.9669], ["O", 0.1742, 0.6724, 0.8637], ["O", 0.196, 0.5089, 0.94], ["O", 0.659, 0.6075, 0.6627], ["O", 0.5139, 0.9175, 0.5181], ["Ti", 0.9539, 0.9341, 0.8216], ["O", 0.7593, 0.4243, 0.8863], ["O", 0.7471, 0.5378, 0.5663], ["O", 0.7337, 0.9737, 0.5677], ["Ti", 0.3116, 0.4234, 0.5457], ["O", 0.4743, 0.4779, 0.5204], ["Ti", 0.2858, 0.1689, 0.5948], ["Ti", 0.204, 0.5027, 0.8821], ["O", 0.8992, 0.3857, 0.703], ["N", 0.4939, 0.4969, 0.6043], ["O", 0.0156, 0.7557, 0.5577], ["Ti", 0.7817, 0.3199, 0.936], ["O", 0.3826, 0.2912, 0.5735], ["O", 0.1626, 0.4175, 0.5748], ["Ti", 0.5991, 0.6035, 0.7852], ["O", 0.132, 0.6356, 0.4916], ["Ti", 0.2792, 0.3821, 0.6724], ["Ti", 0.7793, 0.8646, 0.9147], ["Ti", 0.3248, 0.7107, 0.8471], ["O", 0.3606, 0.8398, 0.8767], ["O", 0.5375, 0.0962, 0.7074], ["Ti", 0.1143, 0.9866, 0.7141], ["Ti", 0.8016, 0.3811, 0.7555], ["Ti", 0.5902, 0.5712, 0.5545], ["N", 0.3954, 0.084, 0.8114], ["O", 0.8588, 0.9711, 0.7752], ["O", 0.871, 0.7067, 0.7154], ["O", 0.8209, 0.6797, 0.9014], ["O", 0.8885, 0.3528, 0.6113], ["Ti", 0.9409, 0.7416, 0.6654], ["Ti", 0.6543, 0.3502, 0.849], ["Ti", 0.8791, 0.6794, 0.7761], ["Ti", 0.604, 0.7458, 0.6409], ["N", 0.2655, 0.8217, 0.5124], ["O", 0.1031, 0.3709, 0.6611], ["Ti", 0.4821, 0.883, 0.9135], ["Ti", 0.0368, 0.4821, 0.8027], ["O", 0.022, 0.5162, 0.8634], ["Ti", 0.1587, 0.7157, 0.7336], ["Ti", 0.5833, 0.0486, 0.654], ["O", 0.0632, 0.1368, 0.7402], ["Ti", 0.9053, 0.0463, 0.646], ["N", 0.7558, 0.1203, 0.6454], ["O", 0.1366, 0.1786, 0.5795], ["O", 0.6694, 0.4615, 0.7382], ["N", 0.7292, 0.0239, 0.9352], ["Ti", 0.8256, 0.3791, 0.5454], ["O", 0.8657, 0.5127, 0.788], ["Ti", 0.3668, 0.8917, 0.5521], ["Ti", 0.0064, 0.1203, 0.544], ["O", 0.1016, 0.1493, 0.488], ["Ti", 0.8622, 0.1062, 0.8938], ["O", 0.0545, 0.6086, 0.7654], ["O", 0.194, 0.2164, 0.8281], ["O", 0.8036, 0.3727, 0.4884], ["O", 0.2982, 0.7961, 0.7093], ["Ti", 0.902, 0.886, 0.5512], ["N", 0.6409, 0.3479, 0.6568], ["O", 0.0333, 0.7304, 0.9333], ["N", 0.6475, 0.133, 0.4979], ["O", 0.3222, 0.0404, 0.5602], ["O", 0.1113, 0.0012, 0.8174], ["N", 0.9526, 0.7597, 0.8247], ["O", 0.1963, 0.4617, 0.8108], ["O", 0.7234, 0.6988, 0.7902], ["N", 0.89, 0.9367, 0.8798], ["Ti", 0.2688, 0.9739, 0.7996], ["Ti", 0.9881, 0.6803, 0.8797], ["Ti", 0.5767, 0.4826, 0.6863], ["O", 0.7464, 0.2928, 0.803], ["O", 0.9551, 0.9177, 0.6773], ["O", 0.2028, 0.3575, 0.7288], ["O", 0.2765, 0.5305, 0.6447], ["N", 0.9619, 0.9782, 0.5103], ["O", 0.413, 0.4293, 0.7052], ["O", 0.4677, 0.6813, 0.8089], ["O", 0.3999, 0.3437, 0.7933], ["O", 0.9636, 0.0093, 0.5916], ["Ti", 0.5494, 0.3236, 0.6034], ["O", 0.6662, 0.3205, 0.5628], ["Ti", 0.6021, 0.1423, 0.917], ["O", 0.4287, 0.9733, 0.6376], ["O", 0.561, 0.1508, 0.6023], ["Ti", 0.3033, 0.4446, 0.7631], ["O", 0.5653, 0.5148, 0.9121], ["O", 0.0963, 0.707, 0.6805], ["Ti", 0.4391, 0.4181, 0.9054], ["O", 0.0048, 0.3305, 0.7764], ["O", 0.2829, 0.8056, 0.7956], ["O", 0.4741, 0.0428, 0.9213], ["O", 0.2754, 0.3592, 0.496], ["Ti", 0.0622, 0.1715, 0.8026], ["O", 0.7288, 0.2019, 0.8811], ["N", 0.8634, 0.2027, 0.5449], ["O", 0.8474, 0.8542, 0.9739], ["N", 0.7995, 0.4631, 0.9639], ["O", 0.5989, 0.4778, 0.8217], ["Ti", 0.7931, 0.1218, 0.782], ["O", 0.7988, 0.2138, 0.7314]]}, "structure_after_r2scan": {"lattice_angstrom": [[11.336, 0.0, 0.0], [0.0, 11.336, 0.0], [0.0, 0.0, 30.646]], "sites_fractional": [["Ga", 0.0198, 0.0248, 0.4541], ["Ga", 0.2212, 0.2403, 0.4631], ["Ga", 0.0341, 0.5041, 0.4752], ["Ga", 0.2264, 0.7414, 0.4635], ["Ga", 0.531, 0.0191, 0.4698], ["Ga", 0.7245, 0.2367, 0.4582], ["Ga", 0.5203, 0.5193, 0.4572], ["Ga", 0.7378, 0.7254, 0.4631], ["As", 0.1198, 0.3782, 0.4165], ["As", 0.3738, 0.1208, 0.424], ["As", 0.1244, 0.8748, 0.4138], ["As", 0.3708, 0.6311, 0.4183], ["As", 0.6149, 0.3725, 0.412], ["As", 0.8699, 0.1292, 0.4138], ["As", 0.6259, 0.8733, 0.4185], ["As", 0.8832, 0.612, 0.4229], ["Ga", 0.9969, 0.2529, 0.3694], ["Ga", 0.2553, 0.0006, 0.371], ["Ga", 0.9934, 0.7446, 0.3715], ["Ga", 0.2506, 0.5006, 0.371], ["Ga", 0.4897, 0.2438, 0.3703], ["Ga", 0.7488, 0.9966, 0.3701], ["Ga", 0.4989, 0.7531, 0.3708], ["Ga", 0.7533, 0.4986, 0.3715], ["As", 0.125, 0.125, 0.3237], ["As", 0.375, 0.375, 0.3237], ["As", 0.125, 0.625, 0.3237], ["As", 0.375, 0.875, 0.3237], ["As", 0.625, 0.125, 0.3237], ["As", 0.875, 0.375, 0.3237], ["As", 0.625, 0.625, 0.3237], ["As", 0.875, 0.875, 0.3237], ["Ga", 0.0, 0.0, 0.2774], ["Ga", 0.25, 0.25, 0.2774], ["Ga", 0.0, 0.5, 0.2774], ["Ga", 0.25, 0.75, 0.2774], ["Ga", 0.5, 0.0, 0.2774], ["Ga", 0.75, 0.25, 0.2774], ["Ga", 0.5, 0.5, 0.2774], ["Ga", 0.75, 0.75, 0.2774], ["As", 0.125, 0.375, 0.2312], ["As", 0.375, 0.125, 0.2312], ["As", 0.125, 0.875, 0.2312], ["As", 0.375, 0.625, 0.2312], ["As", 0.625, 0.375, 0.2312], ["As", 0.875, 0.125, 0.2312], ["As", 0.625, 0.875, 0.2312], ["As", 0.875, 0.625, 0.2312], ["Ga", 0.0, 0.25, 0.185], ["Ga", 0.25, 0.0, 0.185], ["Ga", 0.0, 0.75, 0.185], ["Ga", 0.25, 0.5, 0.185], ["Ga", 0.5, 0.25, 0.185], ["Ga", 0.75, 0.0, 0.185], ["Ga", 0.5, 0.75, 0.185], ["Ga", 0.75, 0.5, 0.185], ["As", 0.125, 0.125, 0.1387], ["As", 0.375, 0.375, 0.1387], ["As", 0.125, 0.625, 0.1387], ["As", 0.375, 0.875, 0.1387], ["As", 0.625, 0.125, 0.1387], ["As", 0.875, 0.375, 0.1387], ["As", 0.625, 0.625, 0.1387], ["As", 0.875, 0.875, 0.1387], ["Ga", 0.0004, 0.9969, 0.0913], ["Ga", 0.2499, 0.251, 0.0901], ["Ga", 0.0091, 0.4933, 0.0905], ["Ga", 0.252, 0.7455, 0.0897], ["Ga", 0.5025, 0.9986, 0.0916], ["Ga", 0.7543, 0.2457, 0.0926], ["Ga", 0.4912, 0.5065, 0.0949], ["Ga", 0.7522, 0.7535, 0.0927], ["As", 0.1208, 0.3605, 0.0382], ["As", 0.3926, 0.1361, 0.0434], ["As", 0.1241, 0.8689, 0.0417], ["As", 0.373, 0.614, 0.041], ["As", 0.6256, 0.3859, 0.0548], ["As", 0.8777, 0.121, 0.0434], ["As", 0.6258, 0.8732, 0.0449], ["As", 0.8947, 0.6383, 0.0492], ["Ga", 0.0161, 0.206, 0.9881], ["Ga", 0.2304, 0.0332, 0.0104], ["Ga", 0.9846, 0.7623, 0.9901], ["Ga", 0.2703, 0.4624, 0.9931], ["Ga", 0.5138, 0.2856, 0.9999], ["Ga", 0.7669, 0.9817, 0.998], ["Ga", 0.5263, 0.722, 0.0006], ["Ga", 0.7435, 0.5264, 0.0158], ["O", 0.6334, 0.063, 0.7836], ["O", 0.5008, 0.8623, 0.7567], ["N", 0.2725, 0.782, 0.6004], ["O", 0.9846, 0.1755, 0.6666], ["O", 0.6255, 0.6194, 0.4879], ["O", 0.3053, 0.9921, 0.7528], ["N", 0.5091, 0.2719, 0.8766], ["N", 0.9206, 0.2112, 0.9371], ["N", 0.929, 0.1187, 0.8334], ["O", 0.5298, 0.6125, 0.7345], ["O", 0.3653, 0.5526, 0.8778], ["Ti", 0.1793, 0.7097, 0.5524], ["Ti", 0.3815, 0.6087, 0.6114], ["N", 0.0331, 0.5524, 0.6025], ["O", 0.2957, 0.5817, 0.5577], ["Ti", 0.3358, 0.8527, 0.6494], ["O", 0.8464, 0.7167, 0.6291], ["Ti", 0.4963, 0.0198, 0.7588], ["O", 0.2191, 0.9661, 0.6671], ["Ti", 0.909, 0.6307, 0.5827], ["N", 0.6364, 0.2414, 0.9615], ["O", 0.0985, 0.8474, 0.7431], ["O", 0.9909, 0.4283, 0.5289], ["Ti", 0.0408, 0.2778, 0.7098], ["O", 0.4606, 0.7198, 0.6507], ["Ti", 0.7211, 0.5548, 0.9262], ["O", 0.14, 0.1123, 0.9741], ["Ti", 0.0572, 0.395, 0.5992], ["Ti", 0.6993, 0.1361, 0.5512], ["O", 0.6547, 0.634, 0.9792], ["O", 0.2942, 0.3468, 0.8833], ["N", 0.7719, 0.7995, 0.5165], ["Ti", 0.3637, 0.227, 0.8379], ["Ti", 0.8085, 0.2811, 0.6558], ["O", 0.4474, 0.7937, 0.9558], ["O", 0.6553, 0.879, 0.6526], ["O", 0.3067, 0.2238, 0.6464], ["O", 0.2958, 0.5857, 0.7495], ["N", 0.596, 0.7096, 0.5769], ["O", 0.6279, 0.8313, 0.8932], ["Ti", 0.4143, 0.7221, 0.7512], ["Ti", 0.6399, 0.8508, 0.5448], ["O", 0.4033, 0.3785, 0.968], ["O", 0.1788, 0.6627, 0.8657], ["O", 0.1973, 0.5006, 0.9411], ["O", 0.6567, 0.5844, 0.6645], ["O", 0.4966, 0.9215, 0.5212], ["Ti", 0.9615, 0.9218, 0.8261], ["O", 0.7592, 0.4122, 0.8875], ["O", 0.7752, 0.532, 0.5598], ["O", 0.7278, 0.9711, 0.5687], ["Ti", 0.3527, 0.4223, 0.5446], ["O", 0.4872, 0.4689, 0.5132], ["Ti", 0.2701, 0.2044, 0.5894], ["Ti", 0.2079, 0.4897, 0.8836], ["O", 0.8946, 0.3649, 0.7024], ["N", 0.4948, 0.4853, 0.5957], ["O", 0.0022, 0.7536, 0.5573], ["Ti", 0.7848, 0.313, 0.9374], ["O", 0.411, 0.2742, 0.5682], ["O", 0.2312, 0.3801, 0.5942], ["Ti", 0.6004, 0.5859, 0.7893], ["O", 0.1308, 0.6275, 0.4928], ["Ti", 0.2698, 0.379, 0.6633], ["Ti", 0.7814, 0.8566, 0.9164], ["Ti", 0.3258, 0.6969, 0.8467], ["O", 0.3565, 0.8474, 0.8678], ["O", 0.5285, 0.0603, 0.6993], ["Ti", 0.1694, 0.9815, 0.7217], ["Ti", 0.8185, 0.3588, 0.7602], ["Ti", 0.6126, 0.5601, 0.5496], ["N", 0.4004, 0.0669, 0.8197], ["O", 0.8551, 0.9469, 0.7838], ["O", 0.862, 0.712, 0.7273], ["O", 0.8255, 0.67, 0.9037], ["O", 0.8917, 0.3437, 0.6088], ["Ti", 0.9361, 0.7549, 0.6789], ["Ti", 0.6539, 0.3332, 0.8509], ["Ti", 0.8806, 0.6648, 0.7843], ["Ti", 0.6204, 0.7247, 0.6394], ["N", 0.2578, 0.8172, 0.5179], ["O", 0.0992, 0.3657, 0.6596], ["Ti", 0.4818, 0.877, 0.9091], ["Ti", 0.0516, 0.4693, 0.8033], ["O", 0.0318, 0.5018, 0.8643], ["Ti", 0.163, 0.7007, 0.7329], ["Ti", 0.6054, 0.0342, 0.6485], ["O", 0.0956, 0.1275, 0.74], ["Ti", 0.9122, 0.0444, 0.6461], ["N", 0.7638, 0.1141, 0.6487], ["O", 0.1036, 0.2119, 0.577], ["O", 0.6824, 0.4368, 0.7407], ["N", 0.7339, 0.0154, 0.9377], ["Ti", 0.8384, 0.3662, 0.5392], ["O", 0.8754, 0.4937, 0.7901], ["Ti", 0.352, 0.9123, 0.5585], ["Ti", 0.0042, 0.1191, 0.5419], ["O", 0.1014, 0.1455, 0.486], ["Ti", 0.8678, 0.0978, 0.8954], ["O", 0.06, 0.6026, 0.769], ["O", 0.1934, 0.2058, 0.8324], ["O", 0.7931, 0.3683, 0.4846], ["O", 0.306, 0.7748, 0.7076], ["Ti", 0.8971, 0.8877, 0.5473], ["N", 0.6477, 0.3399, 0.6551], ["O", 0.0388, 0.7213, 0.9361], ["N", 0.6412, 0.1263, 0.4947], ["O", 0.2846, 0.0543, 0.5614], ["O", 0.1248, 0.9859, 0.8169], ["N", 0.96, 0.7481, 0.8302], ["O", 0.2076, 0.4488, 0.809], ["O", 0.7264, 0.6737, 0.8012], ["N", 0.8958, 0.9286, 0.8836], ["Ti", 0.2878, 0.9493, 0.8142], ["Ti", 0.9942, 0.6655, 0.8835], ["Ti", 0.5851, 0.4611, 0.6928], ["O", 0.7439, 0.274, 0.8046], ["O", 0.9463, 0.9151, 0.6785], ["O", 0.2056, 0.3486, 0.7238], ["O", 0.2925, 0.5383, 0.6507], ["N", 0.9676, 0.9699, 0.5078], ["O", 0.4182, 0.4072, 0.7035], ["O", 0.4694, 0.6647, 0.8105], ["O", 0.3976, 0.3147, 0.7909], ["O", 0.9597, 0.0073, 0.5894], ["Ti", 0.5586, 0.3144, 0.6012], ["O", 0.6719, 0.3159, 0.5606], ["Ti", 0.6083, 0.1286, 0.9201], ["O", 0.4383, 0.94, 0.6162], ["O", 0.5761, 0.1406, 0.5998], ["Ti", 0.3162, 0.4232, 0.7569], ["O", 0.5686, 0.5045, 0.9132], ["O", 0.0797, 0.6814, 0.6833], ["Ti", 0.4414, 0.4087, 0.9064], ["O", 0.0127, 0.3185, 0.7754], ["O", 0.2851, 0.7802, 0.7939], ["O", 0.4772, 0.0317, 0.9239], ["O", 0.2683, 0.3467, 0.5051], ["Ti", 0.0713, 0.158, 0.8031], ["O", 0.7304, 0.1862, 0.8819], ["N", 0.8589, 0.192, 0.5401], ["O", 0.8497, 0.8464, 0.9754], ["N", 0.8044, 0.4549, 0.9654], ["O", 0.5904, 0.4551, 0.8218], ["Ti", 0.7927, 0.1011, 0.7873], ["O", 0.8392, 0.1844, 0.7415]]}, "definitions": "The barrier for holes is the channel's valence edge less the insulator's, and that for electrons is the insulator's conduction edge less the channel's. By our own rule, the glass's valence edge passes over one filled level for every 20 anions, which in oxides usually puts it 0.2 to 0.7 eV under the highest, and with nitrogen can put it further. Its conduction edge passes over up to as many empty levels that are spread over fewer than ten atoms.", "run_times": ["r²SCAN and HSE06 on the channel's crystal in our DFT code (8 atoms): 46 s on 16 vCPUs (Intel Xeon).", "melt, quench and vibrations of the glass with PET-MAD, 6 runs (107 atoms): 2,569 to 3,257 s each on 4 vCPUs (AMD EPYC).", "r²SCAN relaxation of the glass in our DFT code, 6 runs (107 atoms): 249 to 757 s each on 16 vCPUs (AMD EPYC).", "levels of the glass in our DFT code, once with HSE06 and twice with dielectric-dependent PBE0, 6 runs (107 atoms): 299 to 1,063 s each on 16 vCPUs (AMD EPYC, Intel Xeon).", "melt and quench of the insulator on the channel with PET-MAD, 10 runs (234 atoms): 559 to 3,916 s each on 16 vCPUs (AMD EPYC, Intel Xeon).", "r²SCAN relaxation of the stack in our DFT code, 10 runs (234 atoms): 244 to 543 s each on 16 vCPUs (AMD EPYC)."]}